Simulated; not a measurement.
{"formula": "ZnCr2Se2S2", "space_group": "F-43m", "property": "effective masses", "method": {"name": "r²SCAN without spin–orbit coupling or phonons, as the bare bands' conductivity masses, averaged over each edge's carriers at 300 K", "program": "The DFT code and BoltzTraP2 26.3.1", "known_error": "We have no test on magnets, whose masses depend strongly on the functional."}, "notes": ["The distance to the next band is the least at one k-point, among the states within 0.1 eV of the edge.", "The masses are averaged over magnetic domains.", "The moments are held in their order, which a real crystal may have lost at 300 K. Another order, even of nearly the same energy, can halve or double a heavy mass.", "The remaining notes are on the crystal's structure and ground state.", "r²SCAN can choose the wrong magnetic order, or give one to a crystal that really has none."], "caution": "Some of these results are doubtful; see the notes after them.", "values": {"electron_mass_mₑ": 1.0, "electron_density_of_states_mass_mₑ": 1.5, "effective_density_of_conduction_states_at_300_K_per_cm3": 4.7e+19, "distance_to_the_next_conduction_band_of_its_spin_eV": 0.0, "hole_mass_mₑ": 1.7, "hole_density_of_states_mass_mₑ": 3.5, "effective_density_of_valence_states_at_300_K_per_cm3": 1.6e+20, "distance_to_the_next_valence_band_of_its_spin_eV": 0.0}, "structure": {"cell": {"a": 10.255}, "sites": [["Zn", "4a", 0, 0, 0], ["Zn", "4c", 0.25, 0.25, 0.25], ["Cr", "16e", 0.6199, 0.6199, 0.6199], ["Se", "16e", 0.8652, 0.8652, 0.8652], ["S", "16e", 0.3839, 0.3839, 0.3839]], "relaxed_in": "r²SCAN", "starting_structure": "a calculated one from the Materials Project"}, "ground_state": {"method": "r²SCAN", "program": "dft", "energy_above_hull_meV_per_atom": 11, "magnetic_order": "antiferromagnetic"}, "notes_on_the_results": {"notes": ["Two bands of one spin meet at the conduction bottom.", "The magnetic cell is twice as large as the crystal's primitive cell. That folds the bands, so the next band can be the same one, brought from another wavevector.", "The remaining notes are on the crystal's structure and ground state.", "In its magnetic order, a distortion strains the crystal by up to 0.3% and shifts atoms by up to 0.01 Å, which is averaged out in the structure that is given.", "Without a U, the gap in r²SCAN of a compound with moments on an open d shell can be several times too narrow."]}, "run_times": {"this_property": ["r²SCAN single point with band energies, 7 runs (28 atoms, 108 k-points, spin-polarised): from 30 s (bands at 1 k-point) to 5.0 min (bands at 320 k-points) on 16 vCPUs (AMD EPYC), summing to 19 min.", "BoltzTraP2, band interpolation and Boltzmann transport (28 atoms, 18 bands, 369 irreducible k-points): 9 s on 4 vCPUs (AMD EPYC).", "Together these used 5.0 vCPU-hours."]}}